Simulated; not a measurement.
{"formula": "Pb2OClF", "space_group": "Cmme", "property": "elastic stiffness", "method": {"name": "r²SCAN, from the stresses under strains of about 1% with the atoms relaxed, at 0 K", "program": "dft", "known_error": "In our tests of r²SCAN on semiconductors and insulators without moments, the bulk modulus was typically 6% from the measured one (167 crystals), and the shear modulus 4%, mostly too high (57)."}, "notes": ["The constants are the independent ones, in Voigt's notation, with x along a and y in the plane of a and b.", "The first three moduli are a polycrystal's, as Hill's means of Reuss's and Voigt's bounds, and they give the sound speeds and the Debye temperature. The hydrostatic bulk modulus is a single crystal's, in the limit of zero pressure. The minimum conductivity is Cahill's estimate of what vibrations alone would carry in the same solid fully disordered, at high temperature, and isn't the crystal's.", "An elastically stable crystal can still have unstable vibrations.", "The values leave out spin–orbit coupling.", "The remaining notes are on the crystal's structure and ground state.", "The gap in r²SCAN is typically 20 to 30% too narrow, by our tests.", "With spin–orbit coupling a gap in r²SCAN is usually too narrow, so it needn't be nearer the real one than the gap without."], "values": {"bulk_modulus_GPa": 39.0, "shear_modulus_GPa": 15.7, "young_modulus_GPa": 41.6, "poisson_ratio": 0.32, "elastically_stable": true, "elastic_constants_GPa": {"C11": 94.1, "C12": 22.3, "C13": 22.0, "C22": 57.2, "C23": 20.5, "C33": 77.6, "C44": 11.1, "C55": 10.1, "C66": 11.1}, "density_g_per_cm3": 7.65, "hydrostatic_bulk_modulus_GPa": 38.2, "bulk_modulus_bounds_GPa": [38.2, 39.8], "shear_modulus_bounds_GPa": [14.0, 17.4], "universal_anisotropy_index": 1.2, "bulk_over_shear_modulus": 2.48, "young_moduli_along_x_y_z_GPa": [82.6, 48.7, 68.0], "linear_compressibilities_along_x_y_z_per_TPa": [5.84, 12.4, 7.97], "longitudinal_sound_speed_km_per_s": 2.8, "transverse_sound_speed_km_per_s": 1.43, "mean_sound_speed_km_per_s": 1.6, "debye_temperature_K": 173, "minimum_lattice_thermal_conductivity_W_per_m_K": 0.41}, "structure": {"cell": {"a": 5.757, "b": 12.635, "c": 5.784}, "sites": [["Pb", "8m", 0, 0.1025, 0.2204], ["O", "4a", 0.25, 0, 0], ["Cl", "4g", 0, 0.25, 0.7845], ["F", "4b", 0.25, 0, 0.5]], "relaxed_in": "r²SCAN", "starting_structure": "a measured one from the Crystallography Open Database"}, "ground_state": {"method": "r²SCAN", "program": "dft", "energy_above_hull_meV_per_atom": 0, "magnetic_order": "none"}, "run_times": {"this_property": ["r²SCAN relaxation in a fixed cell for the elastic constants, 6 runs (10 atoms, 96 k-points): from 11 s to 12 s (both of those: 4 steps) on 16 vCPUs (AMD EPYC), summing to 69 s.", "r²SCAN relaxation in a fixed cell for the elastic constants (10 atoms, 96 k-points, 1 step): 9 s on 4 vCPUs (AMD EPYC).", "Together these used 19 vCPU-minutes."]}}